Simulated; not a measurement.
{"formula": "RuPS", "space_group": "P2_1/c", "property": "point defect", "of": {"defect": "interstitial H"}, "method": {"name": "HSE06 supercell at one k-point, with the atoms held where r²SCAN left them after a search in PBEsol, and corrected for its size", "program": "VASP 6.6.1, with our DFT code for the band gap and the permittivities, and pydefect 0.10.1 for the correction"}, "notes": ["Charges from +1 to −1 were calculated, in a supercell of 72 atoms whose images lie 11.0 Å apart. There, at one mean-value k-point, away from Γ, VASP relaxed 14 defect structures with PBEsol, and then, with r²SCAN, the best at each charge that the defect held. A relaxation stops, often at its first step in the second functional, once it is predicted to gain under 4 meV more in the first or 8 meV in the second, and that gain is counted. One that runs out of steps may have up to 50 meV left. The size correction (after Kumagai and Oba) uses a static permittivity of 22 to 25 by axis.", "This method has missed carriers that trap themselves on low-spin Co in its oxides, so it may miss one on Ru here, and a level near a band edge may in truth be deeper.", "Only its likeliest places were calculated, so a lower one may have been missed. Only the nearest neighbours are listed, so longer bonds may be left out."], "caution": "Some of these results are doubtful; see the notes after them.", "values": {"host_band_gap_eV": 1.24, "stable_charges": [1, 0, -1], "transition_levels": [{"charges": "+1/0", "above_valence_band_eV": 0.87, "below_conduction_band_eV": 0.36}, {"charges": "0/-1", "above_valence_band_eV": 1.04, "below_conduction_band_eV": 0.2}]}, "structure": {"cell": {"a": 5.747, "b": 5.772, "c": 5.812, "beta": 110.7}, "sites": [["Ru", "4e", 0.226, 0.0023, 0.2073], ["P", "4e", 0.3489, 0.1216, 0.6278], ["S", "4e", 0.1646, 0.6211, 0.309]], "relaxed_in": "r²SCAN", "starting_structure": "a calculated one from the Materials Project"}, "ground_state": {"method": "r²SCAN", "program": "our DFT code", "energy_above_hull_meV_per_atom": 92, "magnetic_order": "none"}, "notes_on_the_results": {"notes": ["VASP then ran HSE06 on three of the defect's structures and on the perfect cell, with the atoms held. Those are the states that were stable in r²SCAN or might become so, and the hybrid hasn't tested any other charge. The valence-band top is the perfect cell's highest level, moved by r²SCAN's step from its k-point to the true top, and the gap of 1.2 eV is HSE06's by our DFT code.", "As the Fermi level rises through the gap, the defect's charge goes from +1 to 0, then −1. (+1/0) lies 0.87 eV above the valence-band top and 0.36 eV below the conduction-band bottom. (0/−1) lies 1.04 eV above the valence-band top and 0.20 eV below the conduction-band bottom.", "Counting from the valence-band top, the study from r²SCAN's energies, in the same gap, has (+1/0) at 1.06 eV; (0/−1) at 1.17 eV.", "At a charge of +1, it has 1 Ru at 1.60 Å and 1 P at 1.67 Å. At a charge of 0, with one unpaired electron and 45% of the atoms' spin on one Ru, it has 1 Ru at 1.59 Å and 1 P at 1.70 Å. At a charge of −1, it has 1 Ru at 1.57 Å and 1 P at 1.71 Å.", "The charge 0 is stable by only 0.09 eV, which is within this method's error, so it may not be stable at all.", "The remaining notes are on the crystal's structure and ground state.", "The crystal lies 92 meV per atom above another structure of this formula, one from our own calculations in space group P2_1/c too but with its atoms arranged differently.", "At its size, the gap in r²SCAN is typically 20 to 40% too narrow, by our tests, and can be under half the real one."], "on_the_method": {"known_error": "This sort of defect wasn't checked systematically, but donors' levels deeper than 0.1 eV were 0.3 eV from measured ones on average, and anion vacancies' 0.5 eV."}}, "run_times": {"this_property": ["Our DFT code, r²SCAN single point (12 atoms, 48 k-points): 8 s on 4 vCPUs (AMD EPYC).", "Our DFT code, HSE06 single point with band energies (12 atoms, 90 k-points, bands at 5 k-points): 2.1 min on 16 vCPUs (AMD EPYC).", "Our DFT code, r²SCAN single point with band energies (12 atoms, 96 k-points, bands at 4 k-points): 9 s on 4 vCPUs (AMD EPYC).", "Our DFT code, r²SCAN DFPT Γ-point phonons, permittivity and Born charges with their ground state (12 atoms, 150 k-points, further k-points of its own for the field's response): 54 s on 16 vCPUs (AMD EPYC).", "pydefect, finite-size charge corrections, 16 runs: 2 to 3 s each on 4 vCPUs (Intel Xeon), summing to 34 s.", "Its runs, timed or not, include those on the perfect crystal, and the semilocal search for the defect's structures."]}}